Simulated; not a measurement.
{"formula": "CaLa2S4", "space_group": "I-42d", "property": "Bader charges", "method": {"name": "r²SCAN, with Bader's analysis of the density", "program": "our DFT code", "known_error": "In our tests on over 100 crystals, our DFT code's and VASP's mean charges of an element differed by 0.01 e in the median, and by about 0.3 e at most, in perchlorates, where our DFT code's match a calculation with all the electrons."}, "notes": ["A Bader charge is not an oxidation state: in a salt it's usually smaller, and in an alloy it also counts how the atoms share the space.", "Our own script averages the atoms' charges, and gives any maximum of the density on a bond between two like atoms of a non-metal or metalloid to those atoms.", "The remaining notes are on the crystal's structure and ground state.", "The gap in r²SCAN is typically 20 to 30% too narrow, by our tests."], "structure": {"cell": {"a": 8.686, "c": 8.749}, "sites": [["Ca", "4a", 0, 0, 0], ["La", "8d", 0.3689, 0.25, 0.125], ["S", "16e", 0.0721, 0.181, 0.3041]], "relaxed_in": "r²SCAN", "starting_structure": "a calculated one from the Materials Project"}, "values": {"mean_charges_e": {"Ca": 1.53, "La": 1.91, "S": -1.34}, "mean_basin_volumes_Å3": {"Ca": 13.5, "La": 20.3, "S": 27.7}}, "ground_state": {"method": "r²SCAN", "program": "our DFT code", "energy_above_hull_meV_per_atom": 14, "magnetic_order": "none"}, "run_times": {"this_property": ["Our DFT code, r²SCAN single point with Bader charges (14 atoms, 5×5×5 k-mesh): 24 s on 4 vCPUs (AMD EPYC)."]}}